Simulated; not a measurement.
{"formula": "PbNiOsO6", "space_group": "P312", "property": "magnetic ordering temperature, exchange couplings and magnons", "method": {"name": "r²SCAN linear response, with a classical Monte Carlo", "program": "The DFT code and UppASD 6.0.2"}, "notes": ["These values belong to the calculated collinear order, which may well not be the real one, and another order would have others.", "The spins are turned slightly, with all the electrons free to relax, and the energy is mapped on E = −Σ J e·e over pairs of unit vectors, so a positive J favours parallel spins.", "The response leaves out the U with which the crystal was relaxed.", "The Curie–Weiss temperature is much rougher than an ordering temperature, and can have the wrong sign where couplings compete.", "A coupling's neighbours are the number of such pairs that an atom of its first site has, on average.", "The values leave out spin–orbit coupling.", "The remaining notes are on the crystal's structure and ground state.", "r²SCAN+U can choose the wrong magnetic order, or give one to a crystal that really has none."], "caution": "Some of these results are doubtful; see the notes after them.", "values": {"curie_temperature_K": 30, "mean_field_temperature_K": 38, "curie_weiss_temperature_K": 38, "model_keeps_the_order": true, "magnon_bandwidth_meV": 14, "spin_wave_stiffness_meV_Å2": 56, "exchange_stiffness_pJ_per_m": 0.38, "mean_spins_with_what_they_induce_μB": {"Ni": 1.99}, "chief_couplings": [{"pair": "Ni–Ni", "distance_Å": 5.01, "neighbours": 2, "J_meV": 0.58}, {"pair": "Ni–Ni", "distance_Å": 5.21, "neighbours": 6, "J_meV": 1.2}, {"pair": "Ni–Ni", "distance_Å": 7.23, "neighbours": 12, "J_meV": 0.07}, {"pair": "Ni–Ni", "distance_Å": 9.02, "neighbours": 6, "J_meV": 0.06}, {"pair": "Ni–Ni", "distance_Å": 10.32, "neighbours": 12, "J_meV": 0.06}, {"pair": "Ni–Ni", "distance_Å": 10.41, "neighbours": 6, "J_meV": -0.14}]}, "structure": {"cell": {"a": 5.206, "c": 5.011}, "sites": [["Pb", "1a", 0, 0, 0], ["Ni", "1d", "1/3", "2/3", 0.5], ["Os", "1f", "2/3", "1/3", 0.5], ["O", "6l", 0.3931, 0.0222, 0.7109]], "relaxed_in": "r²SCAN+U (U = 2.4 eV on Ni)", "starting_structure": "a calculated one from the Alexandria database"}, "ground_state": {"method": "r²SCAN+U", "program": "dft", "energy_above_hull_meV_per_atom": 34, "magnetic_order": "ferromagnetic", "kind_of_order_is_decided_in_this_method": false}, "notes_on_the_results": {"notes": ["An oxide or a halide without a gap is often a false metal, whose couplings can be far from the real crystal's.", "In this calculation it is a metal.", "All of one atom's couplings add up to: Ni +9.88 meV. The model fades them out between 12 and 24 Å, and each sum is of the faded ones, though the chief couplings are given whole.", "In the model this order is stable against every small turn, so no spiral, canting or other order lies lower.", "The magnons are from linear spin-wave theory without anisotropy. Their stiffness is the geometric mean of three principal values that run from 39 to 67 meV Å². The higher magnons would be broadened by the electrons' spin flips.", "The response is on a k-mesh of 1,000 points, with a smearing of 0.1 eV.", "A metal's distant couplings converge slowly. In our test on 142 metals of up to 16 atoms, by the force theorem, a k-mesh 1.5 times as fine, with the couplings faded out by 36 Å, changed the mean-field temperature by a median 1%. It changed those stiffnesses and magnon speeds that we would give as values by a median 3%, and one in ten by over 14%, and it reversed the order's stability against small turns in 9 of the metals.", "The remaining notes are on the crystal's structure and ground state.", "The magnetic order is undecided, since the lowest states are too close to rank with confidence.", "The crystal comes out as a metal with its U, which suits insulators: a U favours moments, and an order of charges or orbitals that would open a gap can be missed.", "Spin–orbit coupling takes the ground state's density of states at the Fermi level from 0.08 to 0.11 per eV per atom."]}, "run_times": {"this_property": ["r²SCAN single point (9 atoms, 150 k-points, spin-polarised, light settings): 22 s on 4 vCPUs (Intel Xeon).", "r²SCAN single point with exchange couplings (9 atoms, 10×10×10 k-mesh, spin-polarised): 3.8 min on 8 vCPUs (Intel Xeon).", "UppASD, classical Heisenberg Monte Carlo temperature scan with the model's ground state and spin waves (1 spin and 238 couplings per cell, supercells of some thousands of spins): 3.7 min on 2 vCPUs (AMD EPYC).", "Together these used 39 vCPU-minutes."]}}